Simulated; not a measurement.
{"formula": "Mg6ZnIn2", "space_group": "P4_2/mnm", "property": "relaxed structure and formation energy", "method": {"name": "r²SCAN", "program": "dft", "known_error": "On alloys and other crystals with few anions or none in our tests, it missed measured formation enthalpies by 0.05 eV per atom and volumes by 1.5% on average. Its competing phases and elements may have used any of our builds. Put on one zero, their energies agreed within 0.13 meV per atom in nine of ten, but about one magnetic run in fifty ended in another state."}, "notes": ["The hull is built from a list of measured and predicted phases of these elements, in the same method. Most of those were relaxed by a learned potential and then loosely by DFT, which in a few left the potential's cell as it was.", "The states at the Fermi level are averaged over about 0.1 eV.", "A label such as Mg1 counts that element's sites, in the structure's order.", "The formation energy is relative to hcp Mg, hcp Zn and tetragonal In."], "caution": "Some of these results are doubtful; see the notes after them.", "structure": {"cell": {"a": 9.252, "c": 4.515}, "sites": [["Mg", "4f", 0.3612, 0.3612, 0], ["Mg", "8i", 0.0156, 0.3248, 0], ["Zn", "2a", 0, 0, 0], ["In", "4g", 0.3122, 0.6878, 0]], "relaxed_in": "r²SCAN", "before_relaxation": {"source": "a calculated one from the Alexandria database", "space_group": "P4_2/mnm", "cell": {"a": 9.47, "c": 4.414}, "sites": [["Mg", "4f", 0.3534, 0.3534, 0], ["Mg", "8i", 0.0088, 0.3269, 0], ["Zn", "2a", 0, 0, 0], ["In", "4g", 0.3205, 0.6795, 0]]}}, "values": {"formation_energy_eV_per_atom": -0.075, "energy_above_hull_meV_per_atom": 48, "cohesive_energy_eV_per_atom": 1.91, "band_gap_eV": 0.0, "states_at_fermi_level_per_eV_per_atom": 0.35, "unenhanced_sommerfeld_coefficient_mJ_per_K2_per_mol_of_atoms": 0.83, "density_g_per_cm3": 3.79, "volume_Å3_per_atom": 21.47, "magnetic_order": "none", "dimensions_of_bonding": 3, "is_polar": false, "nearest_neighbours_Å": {"Mg–Zn": 2.9, "Mg–In": 3.04}, "neighbours": {"Mg1": "2 Zn at 2.90 Å, 4 In (2 at 3.06 and 2 at 3.20 Å) and 6 Mg (4 at 3.18 and 2 at 3.21 Å)", "Mg2": "1 Zn at 3.01 Å, 3 In at 3.04 Å and 8 Mg at 3.18 to 3.26 Å [cuboctahedron]", "Zn": "8 Mg (4 at 2.90 and 4 at 3.01 Å) and 4 In at 3.34 Å [cuboctahedron]", "In": "10 Mg (6 at 3.04, 2 at 3.06 and 2 at 3.20 Å) and 2 Zn at 3.34 Å [cuboctahedron]"}, "lowest_mixture_of_other_formulas": [{"formula": "Mg3In", "space_group": "Pm-3m", "share_of_atoms": 0.444, "formation_energy_eV_per_atom": -0.111, "structure_is_from": "the Materials Project"}, {"formula": "Mg5In2", "space_group": "Ibam", "share_of_atoms": 0.389, "formation_energy_eV_per_atom": -0.119, "structure_is_from": "the Materials Project"}, {"formula": "MgZn2", "space_group": "P6_3/mmc", "share_of_atoms": 0.167, "formation_energy_eV_per_atom": -0.165, "structure_is_from": "the Materials Project"}], "energy_above_that_mixture_meV_per_atom": 48}, "notes_on_the_results": {"notes": ["DFT reaches this structure both by itself and after a learned potential has taken the relaxation's first steps. No distortion of lower symmetry was looked for, except any that an order of spins or orbitals brings, so the crystal may be unstable against one.", "Another structure of this formula, one from Alexandria in space group P-62m, lies 39 meV per atom below the crystal. That structure has a formation energy of −0.114 eV per atom and 21.5 Å³ per atom, and is listed with 9 atoms in its primitive cell. On its own mesh of k-points, that structure's gap is zero in r²SCAN.", "No moments survive from a start with parallel spins."]}, "run_times": {"relaxation_and_ground_state": ["The learned potential PET-MAD, first guess at the structure, which DFT may not use (18 atoms): 16 s on 4 vCPUs (AMD EPYC).", "r²SCAN single point, 5 runs (18 atoms): from 14 s (80 k-points, light settings) to 46 s (24 k-points, spin-polarised) on 4 vCPUs (Intel Xeon), summing to 2.7 min.", "r²SCAN relaxation, 3 runs (18 atoms): from 11 s (54 k-points, 4 steps) to 30 s (108 k-points, 9 steps) on 16 vCPUs (Intel Xeon), summing to 54 s.", "r²SCAN single point with band energies (18 atoms, 108 k-points, bands at 84 k-points): 13 s on 16 vCPUs (Intel Xeon).", "Together these used 30 vCPU-minutes."]}}